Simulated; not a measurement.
{"formula": "Eu3GaP3", "space_group": "Cmce", "property": "magnetic moments under pressure", "method": {"name": "r²SCAN+rVV10, from cells of slightly less and more volume with the shape and atoms relaxed, at 0 K", "program": "dft", "known_error": "In our tests of r²SCAN on three strongly magnetic metals, the net moment's fall with pressure was within 12% of the measured one in two of them, but three times too small in YFe₂, and in 29 crystals whose d ln m/d ln V was 1 or more, another meta-GGA found no magnetic order in half, and typically differed by a factor of two in the rest."}, "notes": ["The remaining notes are on the crystal's structure and ground state.", "r²SCAN can make the volume of a compound of divalent Eu 5% too small."], "caution": "The crystal's structure or ground state is in some doubt; see the notes after the results.", "structure": {"cell": {"a": 18.212, "b": 6.179, "c": 12.072}, "sites": [["Eu", "8f", 0, 0.1836, 0.1472], ["Eu", "16g", 0.1759, 0.1952, 0.8678], ["Ga", "8d", 0.4129, 0, 0], ["P", "8f", 0, 0.2129, 0.3929], ["P", "16g", 0.1616, 0.2144, 0.6216]], "relaxed_in": "r²SCAN+rVV10", "starting_structure": "a measured one from the Crystallography Open Database"}, "values": {"log_moment_slope_with_log_volume": 0.02, "hydrostatic_bulk_modulus_GPa": 57.4}, "ground_state": {"method": "r²SCAN+rVV10", "program": "dft", "energy_above_hull_meV_per_atom": 0, "magnetic_order": "ferromagnetic"}, "notes_on_the_results": {"notes": ["With 2% less and more volume (steps of 0.02 in ln V), and the shape and atoms relaxed, in the same magnetic order, the pressure changes by +1.20 and −1.10 GPa, which is a bulk modulus of 57.4 GPa. Each 1% of volume changes a by 0.36%, b by 0.34% and c by 0.30%.", "The integral of the spin density's size, which is 3.07 μB per atom, changes by −0.04% when squeezed and by +0.04% when stretched, so d ln m/d ln V is 0.02. The net moment changes by −0.010 and +0.010 μB per formula unit.", "The remaining notes are on the crystal's structure and ground state.", "Its volume ends 6% smaller than in the measured structure from which it began, which is beyond the usual error.", "r²SCAN puts europium's filled 4f states too high, which often closes a gap, and then makes its magnetic order unreliable. In that functional the crystal's electrons nearly fill whole bands, so the real one may well be a semiconductor.", "r²SCAN+rVV10 can choose the wrong magnetic order in a metal."]}, "run_times": {"this_property": ["r²SCAN+rVV10 relaxation in a fixed cell, 6 runs (28 atoms, 144 k-points, spin-polarised): from 1.8 min (2 steps) to 4.9 min (4 steps) on 16 vCPUs (Intel Xeon), summing to 19 min."]}}